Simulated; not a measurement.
{"formula": "Li3Hg", "space_group": "Fm-3m", "property": "Bader charges", "method": {"name": "r²SCAN, with Bader's analysis of the density", "program": "our DFT code", "known_error": "In our tests on over 100 crystals, our DFT code's and VASP's mean charges of an element differed by 0.01 e in the median, and by about 0.3 e at most, in perchlorates, where our DFT code's match a calculation with all the electrons."}, "notes": ["A Bader charge is not an oxidation state: in a salt it's usually smaller, and in an alloy it also counts how the atoms share the space.", "Our own script averages the atoms' charges, and gives any maximum of the density on a bond between two like atoms of a non-metal or metalloid to those atoms.", "Electrons between the atoms, as in an electride, count as an atom's unless the density has a maximum there.", "The values leave out spin–orbit coupling."], "values": {"mean_charges_e": {"Li": 0.85, "Hg": -2.54}, "mean_basin_volumes_Å3": {"Li": 4.0, "Hg": 56.8}}, "structure": {"cell": {"a": 6.504}, "sites": [["Li", "4a", 0, 0, 0], ["Li", "8c", 0.25, 0.25, 0.25], ["Hg", "4b", 0.5, 0.5, 0.5]], "relaxed_in": "r²SCAN", "starting_structure": "a measured one from the Crystallography Open Database"}, "ground_state": {"method": "r²SCAN", "program": "our DFT code", "energy_above_hull_meV_per_atom": 0, "magnetic_order": "none"}, "run_times": {"this_property": ["Our DFT code, r²SCAN single point with Bader charges (4 atoms, 15×15×15 k-mesh): 5 s on 4 vCPUs (AMD EPYC)."]}}